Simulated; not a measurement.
{"formula": "Ag2ZnSiS4", "space_group": "Pc", "property": "point defect", "of": {"defect": "N on S's site", "site": ["S", "2a", 0.6124, 0.1265, 0.0075]}, "method": {"name": "HSE06 supercell at one k-point, with the atoms held where r²SCAN left them after a search in PBEsol, and corrected for its size", "program": "VASP 6.6.1, with our DFT code for the band gap and the permittivities, and pydefect 0.10.1 for the correction", "known_error": "Only two deep acceptors' levels were checked, which were 0.06 and 0.13 eV deeper than measured."}, "notes": ["Only the nearest neighbours are listed, so longer bonds may be left out.", "The remaining notes are on the crystal's structure and ground state.", "r²SCAN puts Cu's and Ag's filled d levels too high, so such a compound's gap is typically 0.6 to 1.1 eV too narrow, and can close."], "caution": "Some of these results are doubtful; see the notes after them.", "structure": {"cell": {"a": 6.427, "b": 6.553, "c": 10.163, "beta": 128.8}, "sites": [["Ag", "2a", 0, 0.1536, 0], ["Ag", "2a", 0.234, 0.3205, 0.7475], ["Zn", "2a", 0.7418, 0.3142, 0.242], ["Si", "2a", 0.4979, 0.184, 0.4951], ["S", "2a", 0.1529, 0.1994, 0.4816], ["S", "2a", 0.4096, 0.3156, 0.2733], ["S", "2a", 0.6124, 0.1265, 0.0075], ["S", "2a", 0.8166, 0.3406, 0.7188]], "relaxed_in": "r²SCAN", "starting_structure": "a calculated one from the Materials Project"}, "values": {"host_band_gap_eV": 2.95, "stable_charges": [1, 0, -1], "transition_levels": [{"charges": "+1/0", "above_valence_band_eV": 0.18, "below_conduction_band_eV": 2.77}, {"charges": "0/-1", "above_valence_band_eV": 0.31, "below_conduction_band_eV": 2.65}]}, "ground_state": {"method": "r²SCAN", "program": "our DFT code", "energy_above_hull_meV_per_atom": 0, "magnetic_order": "none"}, "notes_on_the_results": {"notes": ["Charges from +3 to −1 were calculated, in a supercell of 64 atoms whose images lie 12.1 Å apart. There, at one mean-value k-point, away from Γ, VASP relaxed 15 defect structures with PBEsol, and then, with r²SCAN, the best at each charge that the defect held. A relaxation stops, often at its first step in the second functional, once it is predicted to gain under 4 meV more in the first or 8 meV in the second, and that gain is counted. One that runs out of steps may have up to 50 meV left. The size correction (after Kumagai and Oba) uses a static permittivity of 8.5 to 8.7 by axis. Of three sites it is on the one that is lowest at a charge of −1, by 0.00 and 0.09 eV in PBEsol. Its other charges were started only there, and on another site its levels may differ. Of the four sites that S has, only three were calculated.", "VASP then ran HSE06 on four of the defect's structures and on the perfect cell, with the atoms held. Those are the states that were stable in r²SCAN or might become so, and the hybrid hasn't tested any other charge. The valence-band top is the perfect cell's highest level, moved by r²SCAN's step from its k-point to the true top, and the gap of 3.0 eV is HSE06's by our DFT code.", "As the Fermi level rises through the gap, the defect's charge goes from +1 to 0, then −1. (+1/0) lies 0.18 eV above the valence-band top and 2.77 eV below the conduction-band bottom. (0/−1) lies 0.31 eV above the valence-band top and 2.65 eV below the conduction-band bottom.", "Counting from the valence-band top, the study from r²SCAN's energies, in the same gap, has (+2/−1) at 0.18 eV.", "At a charge of −1, it has 1 Si at 1.67 Å, 1 Zn at 1.92 Å and 2 Ag at 2.23 Å, where S had 1 Si at 2.14 Å, 1 Zn at 2.32 Å and 2 Ag at 2.54 Å, and lies 0.3 Å off the site. At a charge of 0, with one unpaired electron and 31% of the atoms' spin on one N, it has 1 Si at 1.68 Å, 1 Zn at 1.94 Å and 2 Ag at 2.22 Å, where S had 1 Si at 2.14 Å, 1 Zn at 2.32 Å and 2 Ag at 2.54 Å, and lies 0.3 Å off the site. At a charge of +1, it has 1 Si at 1.70 Å, 1 S at 1.84 Å and 2 Ag at 2.28 to 2.32 Å, where S had 1 Si at 2.14 Å, 1 Zn at 2.32 Å and 2 Ag at 2.54 Å, and lies 1.2 Å off the site, and one Zn atom has moved 0.8 Å away from the defect's site.", "At a charge of 0, HSE06 leaves a force of 0.9 eV/Å, net of any in the perfect cell, on an atom, so that state might gain up to some tenths of an eV by relaxing.", "The charge 0 is stable by only 0.07 eV, which is within this method's error, so it may not be stable at all. HSE06 often makes so wide a gap too narrow, by a few tenths of an eV or, in the widest, by over 2 eV, so levels may lie further from one edge or both than is given, and one just inside the true gap may be missed."]}, "run_times": {"this_property": ["Our DFT code, r²SCAN single point (16 atoms, 36 k-points): 14 s on 4 vCPUs (AMD EPYC).", "Our DFT code, HSE06 single point with band energies (16 atoms, 36 k-points, bands at 1 k-point): 2.1 min on 16 vCPUs (AMD EPYC).", "Our DFT code, r²SCAN single point with band energies (16 atoms, 60 k-points, bands at 4 k-points): 22 s on 4 vCPUs (AMD EPYC).", "Our DFT code, r²SCAN DFPT Γ-point phonons, permittivity and Born charges with their ground state (16 atoms, 48 k-points, further k-points of its own for the field's response): 1.8 min on 16 vCPUs (AMD EPYC).", "pydefect, finite-size charge corrections, 23 runs: 2 to 3 s each on 4 vCPUs (AMD EPYC), summing to 52 s.", "Its runs, timed or not, include those on the perfect crystal, and the semilocal search for the defect's structures."]}}